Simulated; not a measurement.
{"formula": "Ba4La3F17", "space_group": "P1", "property": "point defect", "of": {"defect": "interstitial F"}, "method": {"name": "HSE06 supercell at one k-point, with the atoms held where r²SCAN left them after a search in PBEsol, and corrected for its size", "program": "VASP 6.6.1, with our DFT code for the band gap and the permittivities, and pydefect 0.10.1 for the correction"}, "notes": ["Charges from +1 to −1 were calculated, in a supercell of 48 atoms whose images lie 9.6 Å apart. There, at one mean-value k-point, away from Γ, VASP relaxed ten defect structures with PBEsol, and then, with r²SCAN, the best at each charge that the defect held. A relaxation stops, often at its first step in the second functional, once it is predicted to gain under 4 meV more in the first or 8 meV in the second, and that gain is counted. One that runs out of steps may have up to 50 meV left. The size correction (after Kumagai and Oba) uses a static permittivity of 13.8 to 17.8 by axis.", "Each charge's spin was chosen at a k-point that splits degenerate levels, and in PBEsol unless another came close there, so a higher one may be the true one. Only its likeliest places were calculated, so a lower one may have been missed. Only the nearest neighbours are listed, so longer bonds may be left out.", "The remaining notes are on the crystal's structure and ground state.", "The gap of a halide in r²SCAN is typically 25 to 35% too narrow, by our tests."], "caution": "Some of these results are doubtful; see the notes after them.", "structure": {"cell": {"a": 9.575, "b": 9.58, "c": 9.618, "alpha": 73.19, "beta": 72.69, "gamma": 72.92}, "sites": [["Ba", "1a", 0, 0, 0], ["Ba", "1a", 0.0385, 0.6337, 0.7905], ["Ba", "1a", 0.4296, 0.8388, 0.6953], ["Ba", "1a", 0.4717, 0.473, 0.4725], ["Ba", "1a", 0.6248, 0.7884, 0.0478], ["Ba", "1a", 0.6755, 0.4254, 0.8497], ["Ba", "1a", 0.7802, 0.0441, 0.6344], ["Ba", "1a", 0.8422, 0.6804, 0.425], ["La", "1a", 0.1157, 0.2763, 0.5822], ["La", "1a", 0.1969, 0.8938, 0.3498], ["La", "1a", 0.2624, 0.5638, 0.1227], ["La", "1a", 0.3387, 0.2129, 0.9074], ["La", "1a", 0.5791, 0.1249, 0.2713], ["La", "1a", 0.9097, 0.3534, 0.1942], ["F", "1a", 0.0092, 0.5758, 0.116], ["F", "1a", 0.0648, 0.2899, 0.9604], ["F", "1a", 0.0849, 0.7787, 0.2252], ["F", "1a", 0.1178, 0.0472, 0.5296], ["F", "1a", 0.1815, 0.4914, 0.3946], ["F", "1a", 0.1888, 0.762, 0.9057], ["F", "1a", 0.2053, 0.3045, 0.1642], ["F", "1a", 0.2261, 0.0891, 0.7778], ["F", "1a", 0.2441, 0.3903, 0.6911], ["F", "1a", 0.2735, 0.992, 0.0828], ["F", "1a", 0.2805, 0.7198, 0.5664], ["F", "1a", 0.3502, 0.4618, 0.9009], ["F", "1a", 0.3792, 0.6889, 0.2481], ["F", "1a", 0.3842, 0.199, 0.4781], ["F", "1a", 0.4348, 0.9413, 0.3254], ["F", "1a", 0.4749, 0.6575, 0.9536], ["F", "1a", 0.4844, 0.3915, 0.19], ["F", "1a", 0.518, -0.0018, 0.8255], ["F", "1a", 0.541, 0.149, 0.03], ["F", "1a", 0.5613, 0.2816, 0.7122], ["F", "1a", 0.5984, 0.5975, 0.5995], ["F", "1a", 0.6526, 0.9442, 0.4826], ["F", "1a", 0.6977, 0.2483, 0.3842], ["F", "1a", 0.7101, 0.566, 0.2821], ["F", "1a", 0.7242, 0.748, 0.7438], ["F", "1a", 0.7579, 0.9072, 0.1907], ["F", "1a", 0.7814, 0.2275, 0.0888], ["F", "1a", 0.8076, 0.5287, 0.9924], ["F", "1a", 0.8703, 0.8792, 0.8751], ["F", "1a", 0.8996, 0.1917, 0.7596], ["F", "1a", 0.9351, 0.4864, 0.6631], ["F", "1a", 0.9318, 0.3595, 0.4335], ["F", "1a", 0.9867, 0.0822, 0.2741], ["F", "1a", 0.9857, 0.8138, 0.5294]], "relaxed_in": "r²SCAN", "starting_structure": "a guess, made by putting other elements into another crystal's structure, and relaxing or resizing it with learned potentials"}, "values": {"host_band_gap_eV": 8.28, "stable_charges": [0, -1], "transition_levels": [{"charges": "0/-1", "above_valence_band_eV": 0.99, "below_conduction_band_eV": 7.28}]}, "ground_state": {"method": "r²SCAN", "program": "our DFT code", "energy_above_hull_meV_per_atom": 0, "magnetic_order": "none"}, "notes_on_the_results": {"notes": ["VASP then ran HSE06 on three of the defect's structures and on the perfect cell, with the atoms held. Those are the states that were stable in r²SCAN or might become so, and the hybrid hasn't tested any other charge. The valence-band top is the perfect cell's highest level, moved by r²SCAN's step from its k-point to the true top, and the gap of 8.3 eV is HSE06's by our DFT code.", "As the Fermi level rises through the gap, the defect's charge goes from 0 to −1. (0/−1) lies 0.99 eV above the valence-band top and 7.28 eV below the conduction-band bottom. No positive state was found to be stable in the gap.", "Counting from the valence-band top, the study from r²SCAN's energies, in the same gap, has (0/−1) at 1.07 eV.", "At a charge of −1, it has 3 La at 2.49 to 2.56 Å and 4 F at 2.57 to 2.66 Å. At a charge of 0, with one unpaired electron and 94% of the atoms' spin on two F, it has 1 F at 1.91 Å.", "Much of the conduction-band bottom lies on La, whose 4f levels r²SCAN misplaces, so the defect's levels are less sure than usual.", "HSE06 often makes so wide a gap too narrow, by a few tenths of an eV or, in the widest, by over 2 eV, so levels may lie further from one edge or both than is given, and one just inside the true gap may be missed."], "on_the_method": {"known_error": "This sort of defect wasn't checked systematically, but donors' levels deeper than 0.1 eV were 0.3 eV from measured ones on average, and anion vacancies' 0.5 eV."}}, "run_times": {"this_property": ["Our DFT code, r²SCAN single point (48 atoms, 12 k-points): 8 s on 16 vCPUs (AMD EPYC).", "Our DFT code, HSE06 single point with band energies (48 atoms, 8 k-points, bands at 1 k-point): 7.0 min on 32 vCPUs (Intel Xeon).", "Our DFT code, r²SCAN single point with band energies (48 atoms, 3×3×3 k-mesh, bands at 4 k-points): 21 s on 16 vCPUs (Intel Xeon).", "Our DFT code, r²SCAN DFPT Γ-point phonons, permittivity and Born charges with their ground state (48 atoms, 12 k-points, further k-points of its own for the field's response): 6.0 min on 16 vCPUs (Intel Xeon).", "pydefect, finite-size charge corrections, 12 runs: 2 to 3 s each on 4 vCPUs, summing to 29 s.", "Its runs, timed or not, include those on the perfect crystal, and the semilocal search for the defect's structures."]}}